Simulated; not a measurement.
{"formula": "ZrW2O8", "space_group": "P2_13", "property": "Bader charges", "method": {"name": "r²SCAN, with Bader's analysis of the density", "program": "our DFT code", "known_error": "In our tests on over 100 crystals, our DFT code's and VASP's mean charges of an element differed by 0.01 e in the median, and by about 0.3 e at most, in perchlorates, where our DFT code's match a calculation with all the electrons."}, "notes": ["Sites are numbered by element in the order of the structure's list, and are given only where an element's atoms differ by 0.05 e or more.", "A Bader charge is not an oxidation state: in a salt it's usually smaller, and in an alloy it also counts how the atoms share the space.", "Our own script averages the atoms' charges, and gives any maximum of the density on a bond between two like atoms of a non-metal or metalloid to those atoms.", "The values leave out spin–orbit coupling.", "The remaining notes are on the crystal's structure and ground state.", "In a wide-gap oxide of Ti, V, Nb, Ta, Mo or W, the gap in r²SCAN is typically 0 to 15% below the measured edge of absorption, by our tests."], "caution": "The crystal's structure or ground state is in some doubt; see the notes after the results.", "structure": {"cell": {"a": 9.209}, "sites": [["Zr", "4a", 0.2516, 0.2516, 0.2516], ["W", "4a", 0.5913, 0.5913, 0.5913], ["W", "4a", 0.8497, 0.8497, 0.8497], ["O", "4a", 0.484, 0.484, 0.484], ["O", "4a", 0.7409, 0.7409, 0.7409], ["O", "12b", 0.036, 0.8064, 0.8166], ["O", "12b", 0.0441, 0.3035, 0.188]], "relaxed_in": "r²SCAN", "starting_structure": "a measured one from the Crystallography Open Database"}, "values": {"mean_charges_e": {"Zr": 2.8, "W": 3.03, "O": -1.11}, "charges_of_unlike_sites_e": {"O1": -0.94, "O2": -1.03, "O3": -1.14, "O4": -1.15}, "mean_basin_volumes_Å3": {"Zr": 10.2, "W": 11.4, "O": 18.1}}, "ground_state": {"method": "r²SCAN", "program": "our DFT code", "energy_above_hull_meV_per_atom": 47, "magnetic_order": "none"}, "notes_on_the_results": {"notes": ["The basins leave out 9% of the cell, where the density is under 0.001 electrons per bohr³.", "The remaining notes are on the crystal's structure and ground state.", "Another structure of this formula, one built by analogy with a form of ZrMo₂O₈, in space group C2/m, lies 5 meV per atom below the crystal."]}, "run_times": {"this_property": ["Our DFT code, r²SCAN single point with Bader charges (44 atoms, 54 k-points): 17 s on 16 vCPUs (AMD EPYC)."]}}